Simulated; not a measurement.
{"formula": "LiSrCeS3", "space_group": "Pnma", "property": "orbital make-up of the electronic states", "method": {"name": "r²SCAN, with Löwdin's projections of the states", "program": "our DFT code", "known_error": "In our tests on 61 crystals, our DFT code and VASP agreed within 0.05 eV on a centre and 1 point on a share nine times in ten, but another choice of orbitals often changes a share by 10 to 60% of itself, and typically moves a centre by 0.1 eV, or by 0.3 for an early metal's d and 0.7 for a metal's p."}, "notes": ["Our DFT code projects the states on free atoms' orbitals, made orthogonal by Löwdin's method, and our own script averages over energy, so counts and shares are approximate.", "A shell's centre is the mean energy of the middle 80% of its filled states, over all its element's atoms, and its marks are the means around their 10% and 90% points. Its count includes its share of the bonds, so a formally empty shell has one too.", "Energies are from the valence-band top, and states are counted down to −12 eV, or −17 for Ce 5d and S 3p. A shell may have gaps between its marks, so its centre is a mean and needn't be a level. Weight in a distant band can pull a mark far out, and the centre too.", "The shares of the highest filled and the lowest empty state are means over any states that are degenerate with them. Those within 0.3 eV can differ, since a flatter band nearby can outweigh that state.", "The rest of the states lies in shells that aren't named, such as most elements' outer s, or in no orbital, as between the atoms. Most metals' empty p shells aren't projected on, so their neighbours' counts and shares take in part of that weight.", "The empty d shell of Sr is projected on for the shares, and not for the counts.", "The d shells of Sr and Ce are wide enough to take in part of the neighbours' states, so their weight in the filled states can be too high.", "These states are calculated without spin–orbit coupling, which would split Ce 4f.", "The remaining notes are on the crystal's structure and ground state.", "r²SCAN leaves the 4f electron of trivalent Ce at the Fermi level, which can make an insulator a metal. A partly filled 4f shell has several states in r²SCAN, and a calculation can end in one that is up to 0.1 eV per atom above the lowest.", "r²SCAN can choose the wrong magnetic order, or give one to a crystal that really has none."], "caution": "The crystal's structure or ground state is in some doubt; see the notes after the results.", "structure": {"cell": {"a": 11.224, "b": 4.186, "c": 11.498}, "sites": [["Li", "4c", 0.249, 0.25, 0.2114], ["Sr", "4c", 0.3211, 0.25, 0.4936], ["Ce", "4c", 0.4927, 0.25, 0.819], ["S", "4c", 0.0497, 0.25, 0.1448], ["S", "4c", 0.2263, 0.25, 0.8029], ["S", "4c", 0.3853, 0.25, 0.0566]], "relaxed_in": "r²SCAN", "starting_structure": "a calculated one from the Open Quantum Materials Database"}, "values": {"filled_shells": {"Ce 5d": {"electrons_per_atom": 1.7, "centre_eV": null, "lower_mark_eV": null, "upper_mark_eV": -2.4}, "Ce 4f": {"electrons_per_atom": 1.2, "centre_eV": -0.28, "lower_mark_eV": -2.4, "upper_mark_eV": 0.0}, "S 3p": {"electrons_per_atom": 5.0, "centre_eV": -3.02, "lower_mark_eV": -4.2, "upper_mark_eV": -1.9}}, "shares_within_0.3_eV_of_the_valence_band_top_percent": {"Ce 4f": 97, "S 3p": 1, "the rest": 1}, "shares_within_0.3_eV_of_the_conduction_band_bottom_percent": {"Ce 4f": 90, "Ce 5d": 4, "Sr 4d": 2, "S 3p": 2, "the rest": 1}, "shares_of_the_highest_filled_state_percent": {"Ce 4f": 96, "S 3p": 2}, "shares_of_the_lowest_empty_state_percent": {"Ce 5d": 40, "Sr 4d": 32, "Ce 4f": 18, "S 3p": 4, "the rest": 5}}, "ground_state": {"method": "r²SCAN", "program": "our DFT code", "energy_above_hull_meV_per_atom": 0, "magnetic_order": "antiferromagnetic", "kind_of_order_is_decided_in_this_method": false}, "notes_on_the_results": {"notes": ["Part of Ce 5d lies far down, among the s bands, which pull its lower mark down to −12.6 eV, and can pull its centre too, which comes out at −4.42 eV, so neither is given as a value.", "The remaining notes are on the crystal's structure and ground state.", "The magnetic order is undecided, since the states that were compared may fill their orbitals differently.", "Beside the open 4f shell of trivalent Ce, the gap in r²SCAN usually opens at the 4f levels, and one of this size was typically a third of HSE06's in our tests."]}, "run_times": {"this_property": ["Our DFT code, r²SCAN single point with density of states, 2 runs (48 atoms, 48 k-points, 245-point k-mesh for the density of states, spin-polarised): 18 to 19 min each on 16 vCPUs (Intel Xeon).", "Of these, the runs added for the analysis of the shells (methods run: r²SCAN) used 4.7 vCPU-hours.", "Of these, the runs added for the analysis of the band edges (methods run: r²SCAN) used 5.0 vCPU-hours.", "A calculation may also rest on runs that weren't added for it."]}}